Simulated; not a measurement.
{"formula": "MgIrAuZn", "space_group": "Pmmm", "property": "orbital make-up of the electronic states", "method": {"name": "r²SCAN, with Löwdin's projections of the states", "program": "our DFT code", "known_error": "In our tests on 61 crystals, our DFT code and VASP agreed within 0.05 eV on a centre and 1 point on a share nine times in ten, but another choice of orbitals often changes a share by 10 to 60% of itself, and typically moves a centre by 0.1 eV, or by 0.3 for an early metal's d and 0.7 for a metal's p."}, "notes": ["Our DFT code projects the states on free atoms' orbitals, made orthogonal by Löwdin's method, and our own script averages over energy, so counts and shares are approximate.", "A shell's centre is the mean energy of the middle 80% of its filled states, over all its element's atoms, and its marks are the means around their 10% and 90% points. Its count includes its share of the bonds, so a formally empty shell has one too.", "In our tests against measurement (in arXiv:1505.05245 and arXiv:2007.11150), r²SCAN put the d states of Zn and Cd 1.6 to 3.2 eV too high.", "Energies are from the Fermi level, and states are counted down to −12 eV, or −17 for Zn 3d. A shell may have gaps between its marks, so its centre is a mean and needn't be a level. Weight in a distant band can pull a mark far out, and the centre too.", "Densities of states are of both spins, and are converged to about 5%, except beside narrow peaks and in dips. Those at the Fermi level are averaged over about 0.1 eV, so beside a steep edge they take in its tail.", "These states are calculated without spin–orbit coupling, which would split Au 5d and Ir 5d."], "caution": "Some of these results are doubtful; see the notes after them.", "values": {"filled_shells": {"Ir 5d": {"electrons_per_atom": 8.6, "centre_eV": -2.29, "lower_mark_eV": -5.1, "upper_mark_eV": -0.9}, "Au 5d": {"electrons_per_atom": 9.7, "centre_eV": -5.41, "lower_mark_eV": -6.8, "upper_mark_eV": -3.4}, "Zn 3d": {"electrons_per_atom": 10.0, "centre_eV": -7.46, "lower_mark_eV": -7.8, "upper_mark_eV": -6.5}}, "states_at_the_fermi_level_per_eV_per_atom": 0.24, "mean_states_per_eV_per_atom_in_ranges_from_the_fermi_level": {"−1.5 to 0 eV": 0.43, "−0.3 to 0 eV": 0.33, "0 to 0.3 eV": 0.22, "0 to 1.5 eV": 0.29}, "shares_at_the_fermi_level_percent": {"Ir 5d": 46, "Au 5d": 4, "Zn 3d": 1, "the rest": 49}, "states_at_the_fermi_level_per_eV_per_atom_of_its_element": {"Ir 5d": 0.45, "Au 5d": 0.042, "Zn 3d": 0.006}}, "structure": {"cell": {"a": 3.558, "b": 4.063, "c": 4.148}, "sites": [["Mg", "1a", 0, 0, 0], ["Ir", "1d", 0.5, 0, 0.5], ["Au", "1f", 0.5, 0.5, 0], ["Zn", "1g", 0, 0.5, 0.5]], "relaxed_in": "r²SCAN", "starting_structure": "a calculated one from the Alexandria database"}, "ground_state": {"method": "r²SCAN", "program": "our DFT code", "energy_above_hull_meV_per_atom": 49, "magnetic_order": "none"}, "notes_on_the_results": {"notes": ["Within 1.5 eV of the Fermi level the density of states, per eV and atom and averaged over about 0.1 eV, is highest (0.84) at the lower end of that range. Within 1.5 eV of the Fermi level it is lowest (0.22) at +0.15 eV.", "The rest of the states lies in shells that aren't named, such as most elements' outer s, or in no orbital, as between the atoms. At the Fermi level it is so large that the named shells are a poor description. Most metals' empty p shells aren't projected on, so their neighbours' counts and shares take in part of that weight."]}, "run_times": {"this_property": ["Our DFT code, r²SCAN single point with density of states (4 atoms, 810 k-points, 4,608-point k-mesh for the density of states): 40 s on 4 vCPUs (AMD EPYC)."]}}